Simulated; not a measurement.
{"formula": "La5Ge2Sb", "space_group": "I4/mcm", "property": "orbital make-up of the electronic states", "method": {"name": "r²SCAN, with Löwdin's projections of the states", "program": "our DFT code", "known_error": "In our tests on 61 crystals, our DFT code and VASP agreed within 0.05 eV on a centre and 1 point on a share nine times in ten, but another choice of orbitals often changes a share by 10 to 60% of itself, and typically moves a centre by 0.1 eV, or by 0.3 for an early metal's d and 0.7 for a metal's p."}, "notes": ["Our DFT code projects the states on free atoms' orbitals, made orthogonal by Löwdin's method, and our own script averages over energy, so counts and shares are approximate.", "A shell's centre is the mean energy of the middle 80% of its filled states, over all its element's atoms, and its marks are the means around their 10% and 90% points. Its count includes its share of the bonds, so a formally empty shell has one too.", "Energies are from the Fermi level, and states are counted down to −12 eV, or −17 for La 5d, Ge 4s, Ge 4p, Sb 5s and Sb 5p. A shell may have gaps between its marks, so its centre is a mean and needn't be a level. Weight in a distant band can pull a mark far out, and the centre too.", "Densities of states are of both spins, and are converged to about 5%, except beside narrow peaks and in dips. Those at the Fermi level are averaged over about 0.1 eV, so beside a steep edge they take in its tail.", "The rest of the states lies in shells that aren't named, such as most elements' outer s, or in no orbital, as between the atoms. Most metals' empty p shells aren't projected on, so their neighbours' counts and shares take in part of that weight.", "The d shell of La is wide enough to take in part of the neighbours' states, so its weight in the filled states and at the Fermi level can be too high.", "The f shell of La is empty in the free atom, so its count is mixed in from other states, and its weight in the filled states and at the Fermi level depends much on the projection.", "These states are calculated without spin–orbit coupling, which would split Sb 5p.", "The remaining notes are on the crystal's structure and ground state.", "r²SCAN can give a metal moments that are too large, or that the real one lacks, and can choose the wrong order."], "values": {"filled_shells": {"La 5d": {"electrons_per_atom": 2.1, "centre_eV": -1.63, "lower_mark_eV": null, "upper_mark_eV": -0.2}, "La 4f": {"electrons_per_atom": 0.1, "centre_eV": -1.25, "lower_mark_eV": -3.7, "upper_mark_eV": -0.2}, "Ge 4s": {"electrons_per_atom": 1.4, "centre_eV": -7.86, "lower_mark_eV": -8.2, "upper_mark_eV": -6.9}, "Ge 4p": {"electrons_per_atom": 2.9, "centre_eV": -1.7, "lower_mark_eV": -2.8, "upper_mark_eV": -0.8}, "Sb 5s": {"electrons_per_atom": 1.5, "centre_eV": -9.31, "lower_mark_eV": -9.4, "upper_mark_eV": -9.0}, "Sb 5p": {"electrons_per_atom": 3.7, "centre_eV": -2.6, "lower_mark_eV": -3.3, "upper_mark_eV": -1.6}}, "states_at_the_fermi_level_per_eV_per_atom": 0.77, "mean_states_per_eV_per_atom_in_ranges_from_the_fermi_level": {"−1.5 to 0 eV": 0.73, "−0.3 to 0 eV": 0.81, "0 to 0.3 eV": 0.75, "0 to 1.5 eV": 1.13}, "shares_at_the_fermi_level_percent": {"La 5d": 77, "La 4f": 7, "Ge 4p": 7, "Sb 5p": 1, "the rest": 7}, "states_at_the_fermi_level_per_eV_per_atom_of_its_element": {"La 5d": 0.96, "La 4f": 0.087, "Ge 4s": 0.014, "Ge 4p": 0.21, "Sb 5s": 0.008, "Sb 5p": 0.072}}, "structure": {"cell": {"a": 8.345, "c": 14.344}, "sites": [["La", "4c", 0, 0, 0], ["La", "16l", 0.1561, 0.6561, 0.1412], ["Ge", "8h", 0.3512, 0.8512, 0], ["Sb", "4a", 0, 0, 0.25]], "relaxed_in": "r²SCAN", "starting_structure": "a calculated one from the Alexandria database"}, "ground_state": {"method": "r²SCAN", "program": "our DFT code", "energy_above_hull_meV_per_atom": 25, "magnetic_order": "ferromagnetic"}, "notes_on_the_results": {"notes": ["Part of La 5d lies far down, among the s bands, which pull its lower mark down to −5.4 eV, so that isn't given as a value.", "Within 1.5 eV of the Fermi level the density of states, per eV and atom and averaged over about 0.1 eV, is highest (2.02) at the upper end of that range. Within 1.5 eV of the Fermi level it is lowest (0.41) at −0.60 eV."]}, "run_times": {"this_property": ["Our DFT code, r²SCAN single point with density of states (16 atoms, 5×5×5 k-mesh, 9×9×9 k-mesh for the density of states, spin-polarised): 96 s on 16 vCPUs (AMD EPYC)."]}}